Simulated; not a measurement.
{"formula": "Ce7O12", "space_group": "R-3", "property": "relaxed structure and formation energy", "method": {"name": "r²SCAN+U (U = 1 eV on Ce)", "program": "dft", "known_error": "On oxides and halides of Ce and uranium in our tests, it missed measured formation enthalpies by 0.04 eV per atom on average."}, "notes": ["A learned potential took the relaxation's first steps, and DFT finished it. No distortion of lower symmetry was looked for, except any that an order of spins or orbitals brings, so the crystal may be unstable against one.", "The hull is built from a list of measured and predicted phases of these elements, in the same method. Most of those were relaxed by a learned potential and then loosely by DFT, which in a few left the potential's cell as it was.", "The energies of the metals with a U, and of O₂, F₂ and Cl₂, each have a shift that is fitted to measured formation enthalpies.", "A label such as Ce1 counts that element's sites, in the structure's order.", "The formation energy is relative to Ce's fitted energy and O₂'s fitted energy.", "Our list of phases has no other structure of this formula, so none was compared.", "The electrons with a U may settle in several states, and this is the lowest that a search found in this cell. The moment on Ce is the spin alone, without the orbital moment, which opposes the spin and is usually larger.", "r²SCAN+U can choose the wrong magnetic order, or give one to a crystal that really has none."], "caution": "Some of these results are doubtful; see the notes after them.", "values": {"formation_energy_eV_per_atom": -3.819, "energy_above_hull_meV_per_atom": 0, "band_gap_eV": 0.0, "states_at_fermi_level_per_eV_per_atom": 1.37, "unenhanced_sommerfeld_coefficient_mJ_per_K2_per_mol_of_atoms": 3.22, "density_g_per_cm3": 6.54, "volume_Å3_per_atom": 15.67, "magnetic_order": "ferromagnetic", "kind_of_order_is_decided_in_this_method": false, "net_moment_μB_per_formula_unit": 4.0, "dimensions_of_bonding": 3, "is_polar": false, "nearest_neighbours_Å": {"Ce–O": 2.26}, "neighbours": {"Ce1": "6 O at 2.26 Å [CeO₆ octahedron, angles 79 to 101°]", "Ce2": "7 O at 2.30 to 2.65 Å", "O1": "4 Ce (1 at 2.30, 2 at 2.39 and 1 at 2.47 Å)", "O2": "4 Ce at 2.26 to 2.65 Å"}, "shortest_distances_of_other_pairs_Å": {"Ce–Ce": 3.76}, "lowest_mixture_of_other_formulas": [{"formula": "Ce9O16", "space_group": "P-1", "share_of_atoms": 0.789, "formation_energy_eV_per_atom": -3.805, "structure_is_by_analogy": true}, {"formula": "Ce2O3", "space_group": "Ia-3", "share_of_atoms": 0.21, "formation_energy_eV_per_atom": -3.795, "structure_is_from": "the Materials Project"}], "energy_above_that_mixture_meV_per_atom": -16}, "measured": ["Measured at an unlisted temperature: a = 10.340 Å and c = 9.629 Å (Kümmerle and Heger, Journal of Solid State Chemistry 147, 485, 1999; COD 1521458). The relaxed volume is 0.2% larger. In the measured cell, the relaxed fractional coordinates put every atom within 0.03 Å of its measured place.", "Measured: volume 15.64 Å³/atom (diffraction)."], "structure": {"cell": {"a": 10.349, "c": 9.632}, "sites": [["Ce", "3a", 0, 0, 0], ["Ce", "18f", 0.0461, 0.2549, 0.6525], ["O", "18f", 0.0347, 0.2205, 0.3978], ["O", "18f", 0.0375, 0.2101, 0.8929]], "relaxed_in": "r²SCAN+U (U = 1 eV on Ce)", "before_relaxation": {"source": "a measured one from the Crystallography Open Database", "space_group": "R-3", "cell": {"a": 10.34, "c": 9.629}, "sites": [["Ce", "3a", 0, 0, 0], ["Ce", "18f", 0.0466, 0.2557, 0.6522], ["O", "18f", 0.0347, 0.2207, 0.398], ["O", "18f", 0.0382, 0.2085, 0.8922]]}}, "notes_on_the_results": {"notes": ["The states at the Fermi level are averaged over about 0.1 eV. Its bands overlap so little that this average may be what gives it most of them, so they and the Sommerfeld coefficient are only rough.", "By learned potentials' estimate, a mixture with Ce₁₆O₂₇ (from the Materials Project, space group P1), which is not calculated here, lies about 9 meV per atom below the lowest calculated mixture of competing phases. The estimate rests on a structure that a learned potential relaxed, and DFT didn't.", "The relaxed crystal is itself among the listed phases, one from the Materials Project, and the Materials Project or the COD lists a sample in its space group.", "The magnetic order is undecided, since the lowest states are too close to rank with confidence.", "Occupations of the f shells' natural orbitals, out of 1 for each spin, with U = 1 eV on Ce: Ce1, majority 0.13, 0.11 × 2, 0.05, 0.04 × 2, 0.01 and minority 0.13, 0.09 × 2, 0.04, 0.03 × 2, 0.00; Ce2, majority 0.66, 0.07, 0.04, 0.03, 0.02 × 3 and minority 0.06, 0.03, 0.02 × 4, 0.01.", "Any gap is under 0.05 eV, as the valence and conduction bands touch or nearly do.", "The crystal comes out as a metal with its U, which suits insulators: a U favours moments, and an order of charges or orbitals that would open a gap can be missed."]}, "run_times": {"relaxation_and_ground_state": ["r²SCAN+U single point, 5 runs (19 atoms): from 36 s (3×3×3 k-mesh, spin-polarised, light settings) to 2.9 min (54 k-points, spin-polarised) on 4 vCPUs (AMD EPYC), summing to 7.4 min.", "r²SCAN+U single point, 14 runs (spin-polarised): from 45 s (19 atoms, 112 k-points, light settings) to 14 min (19 atoms, 100 k-points, light settings) on 16 vCPUs, summing to 76 min.", "r²SCAN+U single point, 4 runs (spin-polarised): from 14 min (38 atoms, 56 k-points, light settings) to 58 min (19 atoms, 324 k-points) on 32 vCPUs, summing to 1.8 h.", "r²SCAN+U search for the lowest filling of the orbitals, 2 runs (19 atoms, 3×3×3 k-mesh, spin-polarised, light settings): 41 s to 4.1 min each on 4 vCPUs (AMD EPYC).", "r²SCAN+U relaxation (19 atoms, 162 k-points, spin-polarised, 9 steps): 6.7 min on 16 vCPUs (AMD EPYC).", "r²SCAN+U single point, with its SCF unconverged, 4 runs (spin-polarised): from 7.4 min (38 atoms, 50 k-points, light settings) to 2.3 h (38 atoms, 56 k-points, light settings) on 16 vCPUs (AMD EPYC), summing to 2.9 h.", "r²SCAN+U single point with band energies, 3 runs (19 atoms, 324 k-points, spin-polarised): from 61 s (bands at 19 k-points) to 1.8 min (bands at 138 k-points) on 16 vCPUs (AMD EPYC), summing to 4.2 min.", "Together these used 128 vCPU-hours."]}}